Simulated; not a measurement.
{"formula": "CaTe2O5", "space_group": "P2_1/c", "property": "band gap under pressure", "method": {"name": "r²SCAN, from cells of slightly less and more volume with the shape and atoms relaxed, at 0 K", "program": "dft", "known_error": "In our tests of r²SCAN on nine mostly stiff crystals without moments, the gap's dE/d ln V was on average 1.0 eV from the measured one and its dE/dP 7 meV per GPa, though a soft crystal's error per GPa can be many times that."}, "notes": ["The slopes leave out spin–orbit coupling, which can change them.", "The remaining notes are on the crystal's structure and ground state.", "The gap in r²SCAN is typically 20 to 30% too narrow, by our tests."], "values": {"gap_slope_with_pressure_meV_per_GPa": -90.0, "gap_slope_with_log_volume_eV": 2.67, "least_direct_gap_slope_with_log_volume_eV": 2.61, "hydrostatic_bulk_modulus_GPa": 29.7}, "structure": {"cell": {"a": 9.469, "b": 5.735, "c": 11.093, "beta": 114.76}, "sites": [["Ca", "4e", 0.0221, 0.2012, 0.1396], ["Te", "4e", 0.2612, 0.6809, 0.2215], ["Te", "4e", 0.3492, 0.143, 0.4901], ["O", "4e", 0.1171, 0.6428, 0.5866], ["O", "4e", 0.1391, 0.511, 0.2855], ["O", "4e", 0.2043, 0.522, 0.8453], ["O", "4e", 0.2253, 0.0883, 0.5977], ["O", "4e", 0.4779, 0.6066, 0.0909]], "relaxed_in": "r²SCAN", "starting_structure": "a measured one from the Crystallography Open Database"}, "ground_state": {"method": "r²SCAN", "program": "dft", "energy_above_hull_meV_per_atom": 0, "band_gap_eV": 3.89, "band_gap_with_spin_orbit_eV": 3.88, "magnetic_order": "none"}, "notes_on_the_results": {"notes": ["With 2% less and more volume (steps of 0.02 in ln V), and the shape and atoms relaxed, the pressure changes by +0.63 and −0.56 GPa, which is a bulk modulus of 29.7 GPa. Each 1% of volume changes a by 0.32%, b by 0.43% and c by 0.15%, and the angles too.", "The r²SCAN gap changes by −54 meV when squeezed and by +53 meV when stretched, so dE/d ln V is 2.67 eV and dE/dP is −90.0 meV per GPa.", "The least direct gap changes by −54 meV when squeezed and by +51 meV when stretched, so its dE/d ln V is 2.61 eV and its dE/dP is −87.8 meV per GPa."]}, "run_times": {"this_property": ["r²SCAN relaxation in a fixed cell, 7 runs (32 atoms, 80 k-points): from 41 s (4 steps) to 79 s (7 steps) on 16 vCPUs (AMD EPYC), summing to 6.6 min.", "r²SCAN single point with band energies, 3 runs (32 atoms): from 18 s (16 k-points, bands at 37 k-points) to 31 s (24 k-points, bands at 73 k-points) on 16 vCPUs (AMD EPYC), summing to 70 s.", "Together these used 2.1 vCPU-hours."]}}